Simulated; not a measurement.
{"material": "amorphous As₁₆Sn₁₃Se₇₁", "family": "infrared chalcogenide glasses", "design": {"base": "Se", "second": "Sn", "second_percent": 13, "third": "As", "third_percent": 16, "fourth": null, "fourth_percent": 0}, "nominal_atomic_percent": {"As": 16.0, "Se": 71.0, "Sn": 13.0}, "method": "One cell of this glass, which learned potentials quenched from the melt and DFT then relaxed. One cell's values scatter about the glass's. The melts were cooled under a load, which was chosen to bring six trial glasses near their measured densities. So fast a quench leaves more disorder than a real glass has, and the composition may really crystallise or unmix. VASP then calculated the cells in r²SCAN+rVV10 at one k-point, without spin. A learned potential proposes how the ions follow a strain or a field, and directions in which it slides are pinned. That can leave one cell's modulus a fifth too high. The moduli are Voigt's averages, an upper bound. Neighbours are counted within 0.4 Å of the sum of their covalent radii but not across four-membered rings, and their means are over the atoms. The mean bond length averages each kind of bond's median. The formation energy is from the elements' crystals and molecules, with no correction. The electrons' responses are plain r²SCAN's. The spectrum is of independent electrons on a finer mesh, with the empty bands raised by HSE06's shift. Tauc's line is fitted where α is 100,000 to 400,000 per cm. The index is at 1550 nm, from that spectrum alone. The index leaves out the defects' absorption, below the Tauc gap or under 0.25 eV in r²SCAN. A nearly gapless cell's index can be a fifth from the others'.", "check_against_measurements": {"summary": "Against measurements on chalcogenide films and glasses, this method's mean error, and its root-mean-square error in a change, were: density 3% low and 4% (32 cases, and 1 with no value); Young's modulus 14% low and 20% (32 cases); index 7% high and 11% (18 cases); dielectric constant κ 4% high and 24% (8 cases, and 2 with no value); Tauc gap 22% low and 29% (27 cases). Over amorphous materials of all sorts, they were 1% high and 2% for 50 bond lengths, and 1% high and 13% for 53 coordination numbers. Between like materials the Tauc gap did no better than predicting no change. There were too few cases to judge dielectric constant κ. No formation energy or thermal conductivity was compared.", "properties": {"density": {"bar": "met", "least_change_taken_as_resolved": "10%"}, "Young's modulus": {"bar": "missed, with an error in a change of 20%, against a bar of 13% and 44% for predicting no change", "least_change_taken_as_resolved": "22%"}, "refractive index": {"bar": "missed, with an error in a change of 11%, against a bar of 3.5% and 22% for predicting no change", "least_change_taken_as_resolved": "13%"}, "mean bond length": {"bar": "missed, with an error in a change of 2.7% among films, against a bar of 2% and 22% for predicting no change", "least_change_taken_as_resolved": "4%"}, "mean coordination number": {"bar": "missed, with an error in a change of 13% (15% among films), against a bar of 10% and 69% for predicting no change", "least_change_taken_as_resolved": "17%"}}, "failed": {"Tauc gap, between like materials": "an error in a change of 29%, against a bar of 9% and 24% for predicting no change"}}, "atoms_in_the_cell": {"As": 16, "Se": 71, "Sn": 13}, "density_g_per_cm3": 4.5, "youngs_modulus_gpa": 13.501, "mean_coordination": 2.4, "mean_bond_length_angstrom": 2.474, "formation_energy_ev_per_atom": -0.12, "static_dielectric_constant": 11.128, "refractive_index": 2.737, "tauc_gap_ev": 1.476, "bulk_modulus_gpa": 12.764, "shear_modulus_gpa": 5.1, "electronic_dielectric_constant": 7.175, "hse06_gap_between_levels_at_gamma_ev": 1.576, "failures": [], "structure_from_the_learned_potential": {"cubic_cell_side_angstrom": 14.531, "positions_angstrom": {"As": [[10.405, 12.416, 7.395], [8.83, 5.13, 11.762], [12.653, 4.171, 2.491], [5.982, 13.65, 11.81], [11.104, 5.709, 7.587], [7.475, 8.465, 14.422], [11.848, 7.913, 2.346], [11.32, 1.02, 11.633], [4.115, 4.87, 1.117], [7.999, 3.054, 8.496], [6.351, 7.073, 6.973], [9.424, 1.885, 2.225], [1.077, 1.701, 10.223], [3.925, 4.06, 10.779], [4.184, 5.826, 4.56], [4.138, 1.419, 2.955]], "Se": [[8.038, 12.683, 12.633], [11.081, 5.362, 5.185], [11.111, 4.807, 11.005], [5.778, 8.851, 8.609], [4.449, 11.976, 12.564], [0.704, 12.323, 9.025], [4.977, 8.012, 5.264], [2.691, 11.101, 1.759], [13.263, 1.838, 12.803], [14.104, 8.409, 1.567], [3.433, 7.166, 1.09], [11.983, 9.997, 11.271], [3.24, 14.052, 4.214], [0.617, 9.735, 5.408], [13.035, 7.087, 8.066], [12.334, 14.008, 10.052], [2.419, 6.788, 3.177], [7.135, 9.611, 3.126], [1.617, 3.744, 11.447], [1.883, 2.171, 8.001], [8.918, 10.614, 9.947], [8.577, 4.033, 6.445], [2.088, 0.797, 14.411], [6.227, 9.037, 12.473], [8.527, 11.558, 6.017], [8.945, 1.668, 14.453], [11.254, 2.735, 9.914], [5.764, 5.154, 2.848], [0.72, 11.728, 12.553], [14.15, 5.596, 9.511], [12.356, 5.092, 0.326], [5.54, 14.091, 0.874], [9.039, 0.739, 8.235], [9.366, 4.306, 2.417], [7.493, 5.804, 9.86], [4.319, 5.91, 12.265], [12.049, 10.678, 7.464], [7.092, 14.322, 4.718], [9.441, 13.101, 2.407], [5.686, 2.367, 8.022], [3.087, 0.428, 10.475], [8.357, 7.819, 5.915], [5.749, 4.919, 13.851], [6.366, 1.86, 3.87], [6.134, 10.101, 1.059], [11.539, 12.841, 14.044], [1.57, 8.717, 9.187], [3.314, 2.648, 4.884], [4.008, 11.96, 3.506], [13.724, 1.504, 5.289], [3.761, 5.629, 8.938], [9.917, 7.831, 7.652], [0.641, 13.474, 7.01], [0.419, 3.77, 2.0], [9.752, 7.292, 12.255], [11.302, 13.553, 5.527], [11.126, 9.592, 3.897], [12.867, 6.548, 4.085], [9.958, 5.306, 0.397], [13.022, 9.136, 13.243], [9.587, 9.77, 14.418], [14.336, 7.465, 12.291], [0.872, 5.533, 5.748], [12.734, 2.32, 7.284], [13.495, 12.355, 3.171], [11.849, 1.49, 2.352], [1.864, 8.231, 11.508], [5.479, 0.859, 13.447], [5.456, 12.796, 8.389], [2.51, 10.803, 8.911], [0.628, 14.206, 1.335]], "Sn": [[12.851, 12.315, 11.893], [1.535, 4.69, 8.07], [13.586, 11.86, 5.741], [12.895, 0.326, 0.295], [9.364, 10.541, 2.3], [7.866, 8.291, 10.616], [8.048, 13.813, 0.38], [6.701, 0.176, 7.22], [0.882, 3.287, 4.493], [2.46, 13.594, 12.538], [10.431, 1.831, 5.925], [0.54, 10.364, 2.98], [7.2, 10.962, 8.089]]}}, "structure_relaxed_by_dft": {"cubic_cell_side_angstrom": 14.551, "positions_angstrom": {"As": [[10.443, 12.512, 7.381], [8.853, 5.126, 11.781], [12.862, 3.966, 2.532], [5.868, 13.96, 11.883], [10.998, 5.66, 7.417], [7.383, 8.639, 14.464], [11.82, 7.789, 2.318], [11.377, 1.029, 11.687], [4.296, 5.057, 1.042], [7.967, 3.097, 8.461], [6.352, 7.06, 7.095], [9.382, 1.896, 2.269], [0.949, 1.891, 10.235], [3.872, 4.13, 10.79], [4.257, 5.803, 4.517], [4.138, 1.366, 2.998]], "Se": [[7.92, 12.897, 12.579], [10.877, 5.281, 5.021], [11.186, 4.829, 11.153], [5.789, 8.866, 8.708], [4.39, 12.173, 12.499], [0.722, 12.376, 9.052], [4.88, 7.948, 5.424], [2.574, 11.052, 1.685], [13.338, 1.78, 12.898], [14.121, 8.307, 1.652], [3.673, 7.38, 1.094], [12.006, 9.922, 11.301], [3.296, 13.978, 4.207], [0.785, 9.848, 5.472], [12.956, 7.049, 7.84], [12.398, 14.034, 10.098], [2.542, 6.816, 3.062], [6.946, 9.691, 3.091], [1.537, 3.923, 11.458], [1.873, 2.316, 8.027], [9.076, 10.53, 9.904], [8.378, 4.089, 6.396], [2.03, 0.776, 0.02], [6.244, 9.219, 12.433], [8.523, 11.62, 6.043], [8.867, 1.45, 0.011], [11.421, 2.8, 10.004], [5.926, 5.278, 2.829], [0.686, 11.739, 12.592], [14.094, 5.728, 9.425], [12.742, 5.058, 0.401], [5.364, 14.03, 0.934], [9.123, 0.831, 8.225], [9.454, 4.326, 1.965], [7.69, 5.908, 9.814], [4.451, 5.991, 12.205], [12.075, 10.742, 7.391], [7.129, 14.275, 4.745], [9.439, 13.039, 2.439], [5.698, 2.241, 8.08], [2.908, 0.548, 10.554], [8.25, 7.878, 5.889], [5.922, 5.041, 13.773], [6.412, 1.769, 3.868], [6.137, 10.416, 0.995], [11.466, 12.807, 14.028], [1.45, 8.74, 9.174], [3.419, 2.492, 5.051], [3.978, 11.88, 3.387], [13.699, 1.662, 5.241], [3.723, 5.746, 8.986], [9.965, 7.866, 7.468], [0.606, 13.582, 7.06], [0.628, 3.654, 2.122], [9.63, 7.276, 12.479], [11.244, 13.696, 5.51], [11.046, 9.381, 3.937], [12.769, 6.399, 4.097], [10.496, 4.415, 14.432], [13.054, 9.087, 13.282], [9.565, 9.828, 14.518], [14.511, 7.467, 12.406], [1.015, 5.62, 5.7], [12.705, 2.436, 7.247], [13.359, 12.222, 3.219], [11.813, 1.373, 2.354], [1.902, 8.353, 11.498], [5.366, 0.986, 13.695], [5.626, 12.798, 8.626], [2.485, 10.78, 8.86], [0.549, 14.147, 1.421]], "Sn": [[12.824, 12.267, 11.905], [1.512, 4.833, 8.077], [13.688, 11.899, 5.77], [12.875, 0.213, 0.303], [9.294, 10.472, 2.418], [7.943, 8.325, 10.731], [7.894, 13.646, 0.482], [6.788, 0.091, 7.272], [1.044, 3.28, 4.641], [2.318, 13.691, 12.596], [10.4, 1.863, 5.863], [0.484, 10.303, 3.023], [7.271, 10.909, 8.143]]}}, "run_times": ["melt and quench on a learned NEP in LAMMPS, and an anneal on PET-MAD-S 1.6, 6 runs (100 atoms): 1,232 to 1,311 s each on 4 vCPUs (AMD EPYC).", "r²SCAN+rVV10 relaxation in VASP, 6 runs (100 atoms): 583 to 1,482 s each on 16 vCPUs (AMD EPYC, Intel Xeon).", "r²SCAN response to a field in VASP, 2 runs (100 atoms): 975 to 1,640 s each on 16 vCPUs (AMD EPYC, Intel Xeon).", "r²SCAN+rVV10 force constants in VASP, 2 runs (100 atoms): 502 to 562 s each on 16 vCPUs (AMD EPYC, Intel Xeon).", "r²SCAN+rVV10 elastic constants in VASP, 6 runs (100 atoms): 795 to 1,240 s each on 16 vCPUs (AMD EPYC, Intel Xeon).", "HSE06 levels in VASP, 4 runs (100 atoms): 183 to 252 s each on 16 vCPUs (AMD EPYC, Intel Xeon).", "r²SCAN optical spectrum in VASP, 4 runs (100 atoms): 497 to 853 s each on 16 vCPUs (AMD EPYC, Intel Xeon).", "r²SCAN response to a field in VASP, with no result, 2 runs: 105 to 7,792 s each on 16 vCPUs (AMD EPYC)."]}